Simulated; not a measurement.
{"formula": "SrPd2Au3", "space_group": "P6/mmm", "property": "relaxed structure and formation energy", "method": {"name": "r²SCAN", "program": "dft", "known_error": "On alloys and other crystals with few anions or none in our tests, it missed measured formation enthalpies by 0.05 eV per atom and volumes by 1.5% on average. Its competing phases and elements may have used one too. Put on one zero, their energies agreed within 0.13 meV per atom in nine of ten, but about one magnetic run in fifty ended in another state."}, "notes": ["A learned potential took the relaxation's first steps, and DFT finished it. No distortion of lower symmetry was looked for, except any that an order of spins or orbitals brings, so the crystal may be unstable against one.", "The values with spin–orbit coupling rest on a further run, with no atom moved. All the others leave it out.", "The hull is built from a list of measured and predicted phases of these elements, in the same method. Most of those were relaxed by a learned potential and then loosely by DFT, which in a few left the potential's cell as it was.", "In our tests the cohesive energies of 22 transition metals missed by 0.4 eV per atom on average, and a compound carries its elements' errors in proportion.", "The states at the Fermi level are averaged over about 0.1 eV.", "Our list of phases has no other structure of this formula, so none was compared."], "values": {"formation_energy_eV_per_atom": -0.544, "energy_above_hull_meV_per_atom": 0, "cohesive_energy_eV_per_atom": 3.92, "band_gap_eV": 0.0, "states_at_fermi_level_per_eV_per_atom": 0.26, "unenhanced_sommerfeld_coefficient_mJ_per_K2_per_mol_of_atoms": 0.62, "density_g_per_cm3": 12.26, "volume_Å3_per_atom": 20.13, "magnetic_order": "none", "formation_energy_with_spin_orbit_eV_per_atom": -0.553, "band_gap_with_spin_orbit_eV": 0.0, "states_at_fermi_level_with_spin_orbit_per_eV_per_atom": 0.28, "dimensions_of_bonding": 3, "is_polar": false, "nearest_neighbours_Å": {"Pd–Au": 2.77, "Sr–Pd": 3.2}, "neighbours": {"Sr": "6 Pd at 3.20 Å and 12 Au at 3.58 Å", "Pd": "6 Au at 2.77 Å, 3 Sr at 3.20 Å and 3 Pd at 3.20 Å", "Au": "4 Pd at 2.77 Å, 4 Au at 2.77 Å and 4 Sr at 3.58 Å [icosahedron]"}, "lowest_mixture_of_other_formulas": [{"formula": "Sr2Pd5Au5", "space_group": "Pmmm", "share_of_atoms": 0.667, "formation_energy_eV_per_atom": -0.541, "structure_is_from": "Alexandria"}, {"formula": "SrPdAu4", "space_group": "P-6m2", "share_of_atoms": 0.333, "formation_energy_eV_per_atom": -0.532, "structure_is_by_analogy": true}], "energy_above_that_mixture_meV_per_atom": -5}, "structure": {"cell": {"a": 5.549, "c": 4.529}, "sites": [["Sr", "1a", 0, 0, 0], ["Pd", "2c", "1/3", "2/3", 0], ["Au", "3g", 0.5, 0, 0.5]], "relaxed_in": "r²SCAN", "before_relaxation": {"source": "a calculated one, made by putting other elements into a structure from the Materials Project or the Crystallography Open Database and relaxing it with the learned potential PET-OMat", "space_group": "P6/mmm", "cell": {"a": 5.599, "c": 4.575}, "sites": [["Sr", "1a", 0, 0, 0], ["Pd", "2c", "1/3", "2/3", 0], ["Au", "3g", 0.5, 0, 0.5]]}}, "notes_on_the_results": {"notes": ["The formation energy is relative to fcc Sr (ferromagnetic in r²SCAN, unlike the real metal; the moments lower it by about 8 meV per atom), fcc Pd (ferromagnetic in r²SCAN, unlike the real metal; the moments lower it by about 10 meV per atom) and fcc Au.", "The relaxed crystal is itself among the listed phases, one built by analogy with a form of SrPd₂Ag₃.", "No lower state came from starting with parallel spins."]}, "run_times": {"relaxation_and_ground_state": ["The learned potential PET-MAD, first guess at the structure, which DFT may not use (6 atoms): 9 s on 4 vCPUs (AMD EPYC).", "r²SCAN single point, 5 runs (6 atoms): from 7 s (80 k-points, spin-polarised) to 10 s (392 k-points, spin-polarised, light settings) on 4 vCPUs (AMD EPYC), summing to 39 s.", "r²SCAN relaxation (6 atoms, 441 k-points, 4 steps): 12 s on 4 vCPUs (AMD EPYC).", "r²SCAN relaxation (6 atoms, 891 k-points, 5 steps): 10 s on 16 vCPUs (AMD EPYC).", "r²SCAN single point with band energies (6 atoms, 441 k-points, bands at 166 k-points): 12 s on 4 vCPUs (AMD EPYC).", "r²SCAN single point with density of states (6 atoms, 189 k-points, 1,512-point k-mesh for the density of states): 13 s on 4 vCPUs (AMD EPYC).", "r²SCAN+SOC single point with density of states (6 atoms, 189 k-points, 1,512-point k-mesh for the density of states): 15 s on 16 vCPUs (AMD EPYC).", "Together these used 12 vCPU-minutes."]}}